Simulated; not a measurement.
{"formula": "La9ScIn2", "space_group": "P4/mmm", "property": "electric field gradients and quadrupole couplings", "method": {"name": "r²SCAN", "program": "dft", "known_error": "These runs use the DFT code's usual PAW data, as the ground state did."}, "notes": ["The gradients are for atoms at rest. Vzz is the tensor's principal value of largest size. A coupling is the size of eQVzz/h, for the isotope's tabulated quadrupole moment Q (Stone, IAEA, INDC(NDS)-0833, 2021). A site's number counts its element's sites in the structure's order.", "Spin–orbit coupling is left out, which can move the gradients at and beside In. In our tests it moved some heavy elements' by next to nothing, and Bi's in Bi₂Se₃ by over half.", "The gradients are those of the magnetic state, whose order, uneven filling of the orbitals or slight distortion can give a site a gradient or an asymmetry that the structure's symmetry forbids. Where it makes a site's atoms differ, the largest is given. An NQR line leaves out the hyperfine field of that order, which would split it."], "caution": "Some of these results are doubtful; see the notes after them.", "structure": {"cell": {"a": 5.089, "c": 15.372}, "sites": [["La", "1a", 0, 0, 0], ["La", "2e", 0, 0.5, 0.5], ["La", "2g", 0, 0, 0.3333], ["La", "4i", 0, 0.5, 0.1684], ["Sc", "1c", 0.5, 0.5, 0], ["In", "2h", 0.5, 0.5, 0.3363]], "relaxed_in": "r²SCAN", "starting_structure": "a calculated one from the Alexandria database"}, "values": {"sites": {"La1": {"Vzz_1e21_V_per_m2": 9.16, "asymmetry": 0.0, "isotope": "139La", "quadrupole_coupling_size_MHz": 45.6, "highest_NQR_line_MHz": 9.78}, "La2": {"Vzz_1e21_V_per_m2": 15.4, "asymmetry": 0.01, "isotope": "139La", "quadrupole_coupling_size_MHz": 76.5, "highest_NQR_line_MHz": 16.4}, "La3": {"Vzz_1e21_V_per_m2": 14.9, "asymmetry": 0.0, "isotope": "139La", "quadrupole_coupling_size_MHz": 74.1, "highest_NQR_line_MHz": 15.9}, "La4": {"Vzz_1e21_V_per_m2": 11.3, "asymmetry": 0.07, "isotope": "139La", "quadrupole_coupling_size_MHz": 56.5, "highest_NQR_line_MHz": 12.1}, "Sc": {"Vzz_1e21_V_per_m2": -0.52, "asymmetry": 0.0, "isotope": "45Sc", "quadrupole_coupling_size_MHz": 2.76, "highest_NQR_line_MHz": 0.592}, "In": {"Vzz_1e21_V_per_m2": 1.79, "asymmetry": 0.0, "Vzz_axis": "along c", "isotope": "115In", "quadrupole_coupling_size_MHz": 33.5, "highest_NQR_line_MHz": 5.58}}}, "ground_state": {"method": "r²SCAN", "program": "dft", "energy_above_hull_meV_per_atom": null, "magnetic_order": "antiferromagnetic"}, "notes_on_the_results": {"notes": ["At La1, La2, La3, La4 and Sc, a coarser mesh of k-points may change the gradient by up to a quarter, or by 0.04 × 10²¹ V/m² where it is small.", "The remaining notes are on the crystal's structure and ground state.", "DFT often gives a metal weak moments that the real one lacks, so this one's may not be real.", "We don't give the energy above the hull, which is in doubt."]}, "run_times": {"this_property": ["r²SCAN single point with electric field gradients (12 atoms, 486 k-points, spin-polarised): 36 min on 4 vCPUs (Intel Xeon).", "r²SCAN single point with electric field gradients on a coarser k-mesh as a check (12 atoms, 256 k-points, spin-polarised): 18 min on 4 vCPUs (Intel Xeon).", "Together these used 3.6 vCPU-hours."]}}